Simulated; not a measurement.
{"formula": "CuZn2AlS4", "space_group": "I-42m", "property": "lattice thermal conductivity", "of": {"temperature_K": 300}, "method": {"name": "the phonons' Boltzmann equation with three-phonon, four-phonon and isotope scattering, and wave-like tunnelling between branches, on forces from r²SCAN", "program": "The DFT code, phono3py 4.13 and FourPhonon 1.3, with our own scripts for the force constants", "known_error": "In our test of r²SCAN near 300 K on 44 crystals that are bonded in three dimensions, it lay typically 13% above single crystals' measured values and 50% above polycrystals', and one in ten was off by a factor of 2."}, "notes": ["The crystal is taken as perfectly ordered, and any mixing of its elements on one kind of site, as in a solid solution, would usually lower the conductivity, and greatly if their masses differ widely.", "The conductivity is a mean over directions, for the perfect lattice as it is at 0 K, whether or not that survives to this temperature.", "The force constants were fitted to the forces in 140 randomly displaced supercells, with Born charges found by perturbation theory with r²SCAN.", "The strongest bonds set the cubic forces' share, which says little of a loosely held atom.", "The carriers' medians are weighted by the heat that each mode carries, and that of the free path needn't be the product of the other two. These medians follow whichever modes still carry the heat, so more scattering can raise them.", "Branches are counted from the lowest at each wavevector.", "The phonons' mesh has 1,210 wavevectors, and a listed mode's share of the heat is that of all its equivalent wavevectors together. The modes nearest Γ also stand for the longer waves that the mesh misses, so their shares, and those of the lowest frequencies, depend on the mesh.", "Tunnelling between branches is in the conductivity, and is left out of the shares of the heat and of the medians.", "The grains' walls are taken to scatter every phonon.", "Wavevectors q are in the reciprocal axes of the conventional cell.", "The remaining notes are on the crystal's structure and ground state.", "r²SCAN puts Cu's and Ag's filled d levels too high, so such a compound's gap is typically 0.6 to 1.1 eV too narrow, and can close."], "structure": {"cell": {"a": 5.343, "c": 10.63}, "sites": [["Cu", "2a", 0, 0, 0], ["Zn", "4d", 0, 0.5, 0.25], ["Al", "2b", 0, 0, 0.5], ["S", "8i", 0.2463, 0.2463, 0.3786]], "relaxed_in": "r²SCAN", "starting_structure": "a calculated one, made by putting other elements into a structure from the Materials Project or the Crystallography Open Database and relaxing it with the learned potential PET-OMat"}, "values": {"conductivity_W_per_m_K": 12, "conductivity_by_axis_W_per_m_K": {"a": 12, "b": 12, "c": 12}, "isotopically_pure_conductivity_W_per_m_K": 12, "conductivity_in_100_nm_grains_W_per_m_K": 4.0, "frequency_below_which_heat_is_carried_in_100_nm_grains_cm-1": {"50%": 58, "90%": 119}, "percent_of_heat_by_the_lowest_three_branches_in_100_nm_grains": 82, "lattice_thermal_diffusivity_mm2_per_s": 6.4, "isochoric_heat_capacity_MJ_per_m3_K": 1.93, "heat_carriers": {"median_free_path_nm": 270, "median_speed_km_per_s": 3.0, "median_lifetime_ps": 80, "percent_of_heat_capacity_that_carries_half_the_heat": 0.32}, "frequency_below_which_heat_is_carried_cm-1": {"50%": 39, "90%": 69}, "percent_of_heat_by_frequency_cm-1": {"0 to 20": 13, "20 to 30": 15, "30 to 40": 22, "40 to 50": 18, "50 to 60": 13, "60 to 70": 9, "70 to 80": 3, "80 to 90": 1, "90 to 100": 1, "over 100": 4}, "percent_of_heat_by_branch": {"1": 40, "2": 33, "3": 20, "4": 0, "5": 1, "6": 1, "7 to 24": 4}, "modes_that_carry_the_most_heat": [{"branch": 2, "at": "q = (1/11, 0, 0)", "equivalent_wavevectors": 4, "frequency_cm-1": 20, "speed_km_per_s": 3.5, "lifetime_ps": 440, "percent_of_heat": 6.9}, {"branch": 3, "at": "q = (1/11, 0, 0)", "equivalent_wavevectors": 4, "frequency_cm-1": 31, "speed_km_per_s": 5.3, "lifetime_ps": 160, "percent_of_heat": 5.8}, {"branch": 1, "at": "q = (1/11, 0, 0)", "equivalent_wavevectors": 4, "frequency_cm-1": 19, "speed_km_per_s": 3.3, "lifetime_ps": 300, "percent_of_heat": 4.4}, {"branch": 1, "at": "q = (1/11, 0, 1/5)", "equivalent_wavevectors": 8, "frequency_cm-1": 20, "speed_km_per_s": 2.4, "lifetime_ps": 330, "percent_of_heat": 4.4}, {"branch": 3, "at": "q = (1/11, 0, 1/5)", "equivalent_wavevectors": 8, "frequency_cm-1": 50, "speed_km_per_s": 5.5, "lifetime_ps": 58, "percent_of_heat": 4.2}, {"branch": 3, "at": "q = (0, 0, 1/5)", "equivalent_wavevectors": 2, "frequency_cm-1": 35, "speed_km_per_s": 5.4, "lifetime_ps": 140, "percent_of_heat": 3.1}, {"branch": 3, "at": "q = (1/11, 1/11, 0)", "equivalent_wavevectors": 4, "frequency_cm-1": 47, "speed_km_per_s": 5.6, "lifetime_ps": 80, "percent_of_heat": 2.8}, {"branch": 1, "at": "q = (0, 0, 1/5)", "equivalent_wavevectors": 2, "frequency_cm-1": 20, "speed_km_per_s": 3.2, "lifetime_ps": 350, "percent_of_heat": 2.7}], "heat_capacity_weighted_anharmonic_linewidth_percent_of_frequency": 2.4, "cubic_forces_at_classical_thermal_displacements_percent_of_harmonic": 20, "four_phonon_percent_of_heat_carrying_phonons_scattering": 13, "tunnelling_percent_of_conductivity": 1}, "ground_state": {"method": "r²SCAN", "program": "dft", "energy_above_hull_meV_per_atom": 1, "magnetic_order": "none"}, "notes_on_the_results": {"notes": ["The conductivity would be 15% higher without four-phonon scattering, and unchanged in the relaxation-time approximation.", "Our own correction for the longest sound waves, which phono3py's mesh samples poorly, gives 18% of the conductivity.", "Tunnelling isn't calculated again for the mean values without four-phonon scattering, with one isotope of each element and in grains, but is held at 0.16 W/(m K).", "By the fitted force constants, the lowest optical mode at Γ is 87 cm⁻¹, moving the atoms mostly perpendicular to c, with 51% of its kinetic energy on Cu, 33% on Zn and 15% on S; and the lowest mode of the waves that double the cell, at q = (1/2, 1/2, 0), is 69 cm⁻¹, with 40% of its kinetic energy on Zn, 36% on Cu and 23% on S.", "A separate calculation of its harmonic spectrum, by frozen waves, found no imaginary mode at its own wavevectors."]}, "run_times": {"this_property": ["Drawing of randomly displaced supercells: 2 s on 4 vCPUs (AMD EPYC).", "r²SCAN single point, 46 runs: from 9 s to 33 s (both of those: 40 atoms, 12 k-points) on 16 vCPUs (AMD EPYC), summing to 9.3 min.", "r²SCAN single point, 98 runs: from 11 s (24 atoms, 12 k-points) to 23 s (32 atoms, 12 k-points) on 4 vCPUs (AMD EPYC), summing to 30 min.", "r²SCAN DFPT permittivity and Born charges with their ground state (8 atoms, 5×5×5 k-mesh, further k-points of its own for the field's response): 48 s on 4 vCPUs (Intel Xeon Platinum 8259CL).", "phono3py and FourPhonon, phonon Boltzmann transport with three-phonon scattering and randomly sampled four-phonon processes, after a fit of force constants to given forces (8 atoms, 1,210 three-phonon q-points): 3.1 min on 16 vCPUs (AMD EPYC).", "Together these used 5.3 vCPU-hours."]}}